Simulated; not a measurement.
{"formula": "PdTe", "space_group": "Fm-3m", "property": "optical response and colour of a metal", "method": {"name": "r²SCAN", "program": "dft", "known_error": "In our tests on 21 metals, its reflectance near 633 nm missed the measured one by 4 percentage points in the median, but by 19 to 28 in copper, TiN and AuAl₂, and in an earlier test by 38 in VN."}, "notes": ["The spectrum is that of independent particles, without local fields or spin–orbit coupling. The free electrons' damping isn't calculated, but taken as 0.1 eV. The transitions between bands are smeared by 0.1 eV, and their lifetimes, which would smooth peaks and dips, are left out.", "A reflectance is a flat surface's at normal incidence, and the colour is that of its mirror reflection in daylight. They and ε are means over polarisations. The film is free-standing and has that mean ε, and the sunlight is AM1.5G. The sphere is far smaller than the wavelength, and a value for a range is a mean over photon energy. The dip is the lowest clear local minimum from 390 to 750 nm, and its place is only rough.", "The lowest plasmon is taken as the first energy at which ε₁ rises through zero with an ε₂ under 2, or under 5 if that zero is sharp. The strongest peak of energy loss can lie far higher. Over 8 eV ε₁ often grazes zero, so the plasmon can be many eV wide, and another zero could have counted. Its energy hasn't been tested against measurement."], "structure": {"cell": {"a": 5.569}, "sites": [["Pd", "4a", 0, 0, 0], ["Te", "4b", 0.5, 0.5, 0.5]], "relaxed_in": "r²SCAN", "starting_structure": "a calculated one from the Open Quantum Materials Database"}, "values": {"unscreened_plasma_energy_of_free_electrons_eV": 8.57, "lowest_plasmon_eV": 16.16, "interband_onset_eV": null, "reflectance_percent": {"450 nm": 39, "550 nm": 87, "633 nm": 91, "650 nm": 92}, "permittivity_at_633_nm": {"ε1": -16, "ε2": 3.2}, "dip_in_reflectance": {"wavelength_nm": 440, "reflectance_percent": 35}, "interband_ε2": {"0.5 eV": 52, "0.75 eV": 28, "1 eV": 26, "1.25 eV": 9.5, "1.5 eV": 4.1, "2 eV": 2.2, "3 eV": 6.7, "5 eV": 5.5}, "plasmonic_quality_−ε1/ε2_at_633_nm": 5.0, "colour_CIELAB": {"L*": 93, "a*": -7, "b*": 36, "C*": 37}, "sunlight_absorbed_by_an_opaque_piece_percent": 17, "daylight_through_a_10_nm_film_percent": 58, "absorption_of_a_small_sphere_in_water_um2_per_um3": {"400 to 700 nm": 35, "700 to 1350 nm": 0.91}, "mean_interband_ε2_from_800_to_2500_nm": 22}, "ground_state": {"method": "r²SCAN", "program": "dft", "energy_above_hull_meV_per_atom": 87, "magnetic_order": "none"}, "notes_on_the_results": {"notes": ["The mean ε₁ first rises through zero at 3.44 eV, but with an ε₂ of 5.5 that is too damped to count as a plasmon. The lowest zero that is sharp, or has little loss, is the plasmon at 16.16 eV.", "Up to 8 eV, the mean ε₂ of the transitions between bands has local peaks of 53 at 0.5 eV, 6.9 at 3.1 eV and 15 at 4.0 eV. It is already over 1 at 0.3 eV, the lowest energy that is looked at, so no onset is given. A clear window, in which it stays under 1 just above the plasmon, is looked for only where the plasmon lies under 5 eV.", "Between 0.5 and 5 eV, a small sphere of it in water absorbs with its most prominent peak at 2.53 eV, where its cross-section for each volume is 80 μm² per μm³ and ε is −4.1 + 3.3i. By 5 eV that cross-section has risen further, to 96. The sphere's plasmon needs ε₁ near −3.5 and a small ε₂.", "The remaining notes are on the crystal's structure and ground state.", "Another structure of this formula, a measured one (COD 1538227) in space group P6_3/mmc, lies 64 meV per atom below the crystal."]}, "run_times": {"this_property": ["r²SCAN single point with independent-particle optics (2 atoms, 11×11×11 k-mesh, 37 bands, k·p interpolation between the k-points): 22 s on 4 vCPUs (Intel Xeon)."]}}